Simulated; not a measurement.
{"formula": "CaAu2Sn", "space_group": "Fm-3m", "property": "Mössbauer parameters", "of": {"nucleus": "119Sn"}, "method": {"name": "r²SCAN", "program": "dft", "known_error": "In our tests its isomer shifts missed 27 measured ones by 0.12 mm/s on average, and its splittings were typically a quarter off, and too large for tin(II)."}, "notes": ["The parameters are for atoms at rest. Velocities are for the γ ray of 23.87 keV.", "The isomer shift is against CaSnO₃ or SnO₂, from the density at the nucleus by a straight line that is fitted to the measured shifts of 27 sites. How well it ranks similar crystals hasn't been tested.", "The values leave out spin–orbit coupling."], "values": {"sites": {"Sn": {"isomer_shift_mm_per_s": 2.25, "quadrupole_splitting_mm_per_s": 0}}}, "structure": {"cell": {"a": 7.016}, "sites": [["Ca", "4a", 0, 0, 0], ["Au", "8c", 0.25, 0.25, 0.25], ["Sn", "4b", 0.5, 0.5, 0.5]], "relaxed_in": "r²SCAN", "starting_structure": "a calculated one from the Open Quantum Materials Database"}, "ground_state": {"method": "r²SCAN", "program": "dft", "energy_above_hull_meV_per_atom": 52, "magnetic_order": "none"}, "notes_on_the_results": {"notes": ["By Löwdin's projections, Sn's valence shell holds 1.61 s and 3.00 p electrons. These counts move charge from anions to cations, so they compare only between sites with like neighbours, and to about 0.03 electron. In a few test crystals an s electron was worth about +3.6 mm/s of shift, and a p electron −0.4.", "The remaining notes are on the crystal's structure and ground state.", "Another structure of this formula, one from Alexandria in space group P6_3/mmc, lies 32 meV per atom below the crystal."]}, "run_times": {"this_property": ["r²SCAN single point with electric field gradients, 2 runs (4 atoms): 11 s (17×17×17 k-mesh) and 23 s (23×23×23 k-mesh) on 4 vCPUs (AMD EPYC).", "r²SCAN single point (4 atoms, 14×14×14 k-mesh): 12 s on 4 vCPUs (AMD EPYC).", "Together these used 3.1 vCPU-minutes."]}}